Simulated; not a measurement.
{"film": "amorphous In–Ga–Zn oxide (In:Ga:Zn = 2:1:3)", "defect": "an oxygen vacancy", "method": "Plane-wave PAW DFT in VASP 6.6.1, with the potentials In_d, Ga_d_GW, Zn, O and H, at 450 eV, in a periodic amorphous cell of about 72 metal atoms, made self-consistent at the one k-point (¼, ¼, ¼). Each run begins with a rough one in PBEsol, which in a charged cell gives a BRMIX warning, as it starts from neutral atoms. Every run is a single point at a structure that r²SCAN relaxed in our DFT code, in a cell that a learned potential had quenched. A defect's structure is a minimum from a search about one site. It needn't be the lowest there, nor its charge the stable one. The cell has one defect for about 100 O, and a uniform background cancels any charge. Its O are matched to the perfect film's by the least movement, which also names any vacant site, and a distance from the defect is from the nearest of that site and its H. r²SCAN and LAK are meta-GGAs, and HSE06 is a screened hybrid. A shift is a core electron's binding energy, as XPS sees it, less its element's mean in the perfect cell. An initial-state shift has no hole, and is that of the depth of r²SCAN's 1s level, for the metals too. A shift with the hole comes from the cost in total energy of taking an electron from one atom's O 1s, In 3d, Ga 2p or Zn 2p shell and out of the cell, while the valence electrons relax, without spin, and the atoms and the other core electrons are held. That cost less the 1s level's depth is set against its mean over eight O, or two atoms of that metal, drawn at random from the perfect cell, and the difference is added to the initial-state shift. A defect's cell is aligned with the perfect one on the levels of the half of the atoms that lie furthest from the defect. The atoms described are any hydroxyl's O, the nearest metal to any H on metal and, where electrons are trapped, the nearby metal or pair of metals whose spheres gain most s electrons in r²SCAN. Beside an H, those must also match the metals that hold the electrons in our DFT code. If that leaves no O or no metal, the most changed one is added, which is that within 4 Å whose 1s level the defect moves most, up or down. In, Ga and Zn count as bonded to O within 2.65, 2.35 and 2.5 Å, and to H within 2.45, 2.2 and 2.25, and H to O within 1.3.", "film's_making": "The film is modelled by 7 cubic, periodic and stoichiometric cells of 162 atoms, with no surface and no hydrogen of their own. A learned potential cooled each from a melt, at 10 K/ps from 1,900 to 700 K, at no pressure. 3 more of this film's cells were dropped for beginning to crystallise. r²SCAN relaxed the cells to zero pressure, though a cube keeps a shear stress of about 1 GPa, and aged them: it put a vacancy (neutral, and +2) or a proton at each O, or a hydride beside each metal atom, relaxed, undid that and relaxed again, and kept any form that was over 0.04 eV lower with no O–O or metal–metal bond. A wider search can still find lower ones. A sputtered or ALD film isn't made so, and its structure may differ.", "known_errors": "An initial-state shift can have the wrong sign beside a defect: in our first 450 or so defects, r²SCAN's hole added 0.4 to 1.0 eV at a hydroxyl, and took 0.3 to 1.0 eV from a metal with trapped electrons, 0.2 ± 0.1 from a hydride's metal and 0.1 ± 0.2 from an O beside a vacancy. Beside a charged defect that was alone, with no free carriers, the shifts would be roughly 0.2 eV higher for each positive charge and lower for each negative one, which can be 100% of them, and that isn't added. The few drawn atoms leave the zero of the shifts with a hole unsure by about 0.04 eV, or 8% of a shift of 0.5 eV. In five defects' cells, a cutoff of 600 eV or four k-points moved r²SCAN's shifts by at most 0.01 eV, or 2% of their mean size. Between gases, such shifts were within about 5% of those of PySCF with all electrons, though each metal had only two or three gases. No larger cell was tried, and no second code has repeated a film.", "lab_check": "Against hydroxyls' measured O 1s shifts in eight crystalline hydroxides and oxyhydroxides, r²SCAN's were 14% (0.16 eV) off on average, mostly too small, which passes our bar of 25%. LAK's and HSE06's were 12% off. In amorphous InGaZnO₄, ZnGa₂O₄ and ZnAl₂O₄, seven separations of O 1s from a metal's line, less the same in that metal's own oxide, were 92% (0.23 eV) off in r²SCAN, which misses that bar, though the sources themselves scatter by 0.1 to 0.3 eV. The shifts of metal–metal bonds in GaSe and InSe had the right sign and were 33% too small, but are too few for a test. No shift at a vacancy or a hydride was checked.", "series": "XPS shifts: oxygen vacancies in amorphous In–Ga–Zn oxide (In:Ga:Zn = 2:1:3)", "cell": {"name": "cell 7, site 115", "atoms_with_no_defect": "In24 Ga12 Zn36 O90", "side_Å": 12.76, "film's_density_g/cm³": 6.06}, "charge": "0", "metals_about_the_vacant_site_in_the_perfect_film": "In2Zn", "atoms_within_4_Å_of_the_defect_or_described_below,_by_their_numbers_in_this_cell,_xyz_in_Å": "the vacant site: 0.00 0.00 0.00; In 1: 1.69 0.11 0.44; In 17: -0.32 1.39 -1.62; Zn 70: 0.28 -1.94 -1.33; O 95: -2.29 0.99 -1.11; O 131: 1.77 -2.18 0.25; In 19: -2.80 0.51 0.89; O 76: 1.73 1.36 -2.16; In 4: -0.14 -0.51 3.06; O 142: -1.04 -1.17 -2.83; O 88: -0.08 3.20 -0.50; O 106: 1.92 -0.25 2.69; O 79: -2.95 -1.53 0.05; O 101: -2.10 -0.28 2.63; O 125: 1.65 -1.48 -2.60; O 110: -0.47 -2.64 2.15; O 112: 2.50 2.07 1.16; Zn 52: -2.80 -0.93 -1.89; O 118: -2.17 2.39 1.55; O 89: -0.69 -3.46 -0.81; O 82: 3.56 -0.13 -0.64; Ga 30: 1.25 3.32 0.78; Zn 49: -1.84 -3.07 0.66; Ga 32: 1.12 -3.36 1.52; Zn 67: 3.00 -0.08 -2.56", "about_this_form": ["In r²SCAN this form's highest filled level lies 0.3 to 0.7 eV under the conduction edge. "], "atoms": [{"line": "O 1s of atom 95", "is": "the most changed O within 4 Å", "neighbours_(and_how_many_O_each_metal_has)": "Zn at 2.04 Å (5 O), In at 2.07 Å (4 O), In at 2.12 Å (5 O), Zn at 2.14 Å (5 O)", "from_the_defect_Å": 2.73, "in_the_perfect_film": "Zn at 2.00 Å (4 O), In at 2.09 Å (5 O), In at 2.10 Å (5 O), Zn at 2.14 Å (5 O)", "moved_from_there_Å": 0.15, "initial-state_shift_in_r²SCAN_eV": 0.15, "of_which_the_change_from_the_perfect_film_eV": 0.27, "shift_with_the_hole_eV": {"r²SCAN": -0.15, "LAK": -0.19, "HSE06": -0.15}}, {"line": "In 3d of atom 1", "is": "a metal with a share of the trapped electrons", "neighbours": "O at 2.18, 2.24, 2.30 and 2.30 Å; nearest metal Zn at 3.05 Å", "from_the_defect_Å": 1.75, "in_the_perfect_film": "O at 2.09, 2.11, 2.14, 2.17 and 2.19 Å; nearest metal Zn at 3.07 Å", "moved_from_there_Å": 0.36, "s_electrons_gained_in_r²SCAN": 0.15, "initial-state_shift_in_r²SCAN_eV": 0.4, "of_which_the_change_from_the_perfect_film_eV": 0.3, "shift_with_the_hole_eV": {"r²SCAN": -0.32, "LAK": -0.29, "HSE06": -0.35}}], "other_atoms_within_4_Å": {"columns": "the atom (and its neighbours), its distance from the defect in Å, its initial-state shift in r²SCAN, and the change in that from the perfect film, in eV", "rows": ["In 17 (4 O, was 5 O) 2.16 0.34 0.47", "Zn 70 (4 O, was 5 O) 2.37 0.25 0.69", "O 131 (In2GaZn) 2.82 0.07 0.26", "In 19 (5 O) 2.99 -0.10 0.12", "O 76 (In2Zn) 3.08 -0.03 0.13", "In 4 (5 O) 3.11 0.31 0.01", "O 142 (Zn4) 3.24 -0.09 0.17", "O 88 (InGaZn2) 3.24 0.45 0.03", "O 106 (In3Zn) 3.32 0.41 -0.06", "O 79 (InZn3) 3.32 0.18 0.01", "O 101 (In2Zn) 3.38 -0.36 0.02", "O 125 (Zn4) 3.41 -0.39 0.12", "O 110 (InGaZn2) 3.43 0.41 0.02", "O 112 (InGaZn2) 3.45 0.38 -0.19", "Zn 52 (5 O) 3.51 -0.52 0.06", "O 118 (In2Zn) 3.58 -0.50 0.01", "O 89 (Zn3) 3.62 -0.49 0.09", "O 82 (In2Zn2) 3.62 0.07 -0.10", "Ga 30 (4 O) 3.63 0.21 -0.08", "Zn 49 (4 O) 3.64 0.27 0.02", "Ga 32 (4 O) 3.85 0.08 0.03", "Zn 67 (4 O) 3.94 -0.07 0.05"]}, "initial-state_shifts_in_r²SCAN_of_the_cell's_89_O": {"mean_change_from_the_perfect_film_of_the_14_within_4_Å_eV": 0.06, "greatest_eV": {"here": 0.88, "at_the_same_sites_in_the_perfect_film": 0.89}, "number_over_+0.8_eV": {"here": 1, "at_the_same_sites_in_the_perfect_film": 1}}, "mean_seconds_for_one_hole_on_16_vCPUs,_with_the_last_two_starting_from_r²SCAN's_orbitals": {"the start in PBEsol": 182, "r²SCAN": 306, "LAK": 432, "HSE06": 2006}, "run_times": ["r²SCAN ground state, with core levels and field gradients, in VASP, 2 runs (161 to 162 atoms): 465 to 814 s each on 16 vCPUs (AMD EPYC, Intel Xeon).", "single points with a core hole in r²SCAN, then LAK, then HSE06, in VASP, 2 runs (161 atoms): 2,747 to 3,108 s each on 16 vCPUs (AMD EPYC, Intel Xeon).", "LAK ground state, with core levels and field gradients, in VASP (161 atoms): 700 s on 16 vCPUs (Intel Xeon).", "HSE06 ground state, with core levels and field gradients, in VASP (161 atoms): 2,923 s on 16 vCPUs (AMD EPYC)."]}